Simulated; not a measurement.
{"formula": "RuIrPd", "space_group": "P3m1", "property": "plasma frequency and Fermi velocity", "method": {"name": "r²SCAN", "program": "The DFT code and BoltzTraP2 26.3.1", "known_error": "In our tests on 28 metals, its plasma frequencies missed the measured ones by 13% in the median and were mostly too high, most of all in the magnets Fe and FeSn, at 1.7 and 2.6 times the measured."}, "notes": ["BoltzTraP2 interpolated the bands from 744 irreducible k-points. The sums over the Fermi surface are at 300 K, without spin–orbit coupling. The plasma frequency is Drude's, unscreened. All electrons are taken to have one mean free path λ, which isn't calculated. Correlations that make electrons heavier are left out."], "values": {"plasma_frequency_eV": 6.36, "rms_fermi_velocity_1e5_m_per_s": 4.51, "resistivity_times_mean_free_path_1e-16_ohm_m2": 6.18, "lowest_plasma_frequency_eV": 4.28, "highest_plasma_frequency_eV": 7.17, "resistivity_times_mean_free_path_along_best_axis_1e-16_ohm_m2": 4.94, "resistivity_times_mean_free_path_along_worst_axis_1e-16_ohm_m2": 12.5}, "structure": {"cell": {"a": 2.715, "c": 13.328}, "sites": [["Ru", "1a", 0, 0, 0], ["Ru", "1b", "1/3", "2/3", 0.16], ["Ir", "1a", 0, 0, 0.319], ["Ir", "1c", "2/3", "1/3", 0.838], ["Pd", "1b", "1/3", "2/3", 0.6653], ["Pd", "1c", "2/3", "1/3", 0.4906]], "relaxed_in": "r²SCAN", "starting_structure": "a calculated one from the Alexandria database"}, "ground_state": {"method": "r²SCAN", "program": "dft", "energy_above_hull_meV_per_atom": 51, "magnetic_order": "none"}, "notes_on_the_results": {"notes": ["The plasma frequency is 7.17 eV in the ab plane and 4.28 along c, with a root mean square of 6.36. On their own k-mesh, these sums have 1.08 states per eV and atom at the Fermi level.", "The resistivity times λ is 4.94 × 10⁻¹⁶ Ω m² in the ab plane and 12.5 along c, with a harmonic mean of 6.18."]}, "run_times": {"this_property": ["r²SCAN single point with band energies, 4 runs (6 atoms, 588 k-points): from 13 s (bands at 101 k-points) to 36 s (bands at 320 k-points) on 4 vCPUs (AMD EPYC), summing to 95 s.", "r²SCAN single point with band energies (6 atoms, 588 k-points, bands at 744 k-points): 12 s on 16 vCPUs (AMD EPYC).", "BoltzTraP2, band interpolation and Boltzmann transport, 3 runs (6 atoms, 14 bands): from 11 s (101 irreducible k-points) to 16 s (744 irreducible k-points) on 4 vCPUs (Intel Xeon), summing to 42 s.", "Together these used 12 vCPU-minutes."]}}